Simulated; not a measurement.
{"formula": "Pb(PF6)F", "space_group": "P-1", "property": "refractive index and optical absorption", "method": {"name": "r²SCAN+rVV10 by independent particles, moved to HSE06's gap, without excitons, local fields, phonons or spin–orbit coupling", "program": "dft", "known_error": "In our tests on 54 crystals with direct gaps over 1.2 eV, it missed the refractive index measured below the gap by 3% on average, while Abbe numbers were about a quarter too high, and absorption near the edge was often only half the measured."}, "notes": ["Local fields would lower the index and the absorption most for light polarised perpendicular to its chains. If p, d or f levels of Pb form a band edge, spin–orbit coupling mixes them, which can brighten a weak or forbidden transition, though not one that parity forbids, and can shrink the spread between polarisations.", "The onsets share the error of HSE06's gap. In our tests on ten halides of Tl or Pb, HSE06 without spin–orbit coupling missed the measured gap by 0.3 eV on average, either way.", "In our tests on five halides of Tl or Pb, HSE06's gap with the coupling was 0.4 to 1.0 eV narrower than the measured one.", "Coordinates of k are in the reciprocal axes of the conventional cell.", "The remaining notes are on the crystal's structure and ground state.", "Without spin–orbit coupling, the gap in r²SCAN+rVV10 of a halide of Tl or Pb is typically about 10% too narrow.", "With spin–orbit coupling a gap in r²SCAN+rVV10 is usually too narrow, so it needn't be nearer the real one than the gap without."], "caution": "Some of these results are doubtful; see the notes after them.", "values": {"refractive_index_at_long_wavelengths": 1.59, "electronic_permittivity": 2.54, "refractive_index_at_589_nm": 1.61, "refractive_index_at_589_nm_by_polarisation": {"at 22° from b": 1.58, "at 51° from c": 1.61, "at 22° from a": 1.62}, "birefringence_at_long_wavelengths": 0.035, "birefringence_at_589_nm": 0.037, "abbe_number": 62, "onset_of_direct_absorption_at_1_per_μm_eV": 7.39, "onset_above_band_gap_eV": 0.18, "onset_of_direct_absorption_at_10_per_μm_eV": 7.73, "direct_absorption_at_589_nm_per_μm": 0, "efficiency_of_an_ideal_solar_cell_0.5_μm_thick_by_direct_absorption_percent": 0.0}, "structure": {"cell": {"a": 4.55, "b": 7.054, "c": 7.226, "alpha": 106.16, "beta": 101.89, "gamma": 90.42}, "sites": [["Pb", "2i", 0.1759, 0.3414, 0.2883], ["P", "2i", 0.3528, 0.1889, 0.7877], ["F", "2i", 0.0894, 0.0689, 0.8365], ["F", "2i", 0.1409, 0.1843, 0.5762], ["F", "2i", 0.2151, 0.3955, 0.8883], ["F", "2i", 0.2806, 0.5828, 0.5868], ["F", "2i", 0.3844, 0.6891, 0.2596], ["F", "2i", 0.4375, 0.7994, 0.9989], ["F", "2i", 0.4844, 0.9843, 0.689]], "relaxed_in": "r²SCAN+rVV10", "starting_structure": "a guess, made by putting other elements into another crystal's structure, and relaxing or resizing it with learned potentials"}, "ground_state": {"method": "r²SCAN+rVV10", "program": "dft", "energy_above_hull_meV_per_atom": 0, "magnetic_order": "none"}, "notes_on_the_results": {"notes": ["Every transition is moved up by 0.98 eV, which makes the least direct gap 7.22 eV, as in HSE06. That is also its band gap, to within 0.02 eV.", "The transition across r²SCAN+rVV10's least direct gap, at the zone-boundary point k = (0, 0.5, −0.5), is forbidden or nearly so: its Kane energy 2|p|²/m is under 0.01 eV. The first transition at that point whose mean Kane energy is 1 eV or more lies 0.62 eV higher.", "Some polarisation reaches 1 per μm at 7.29 eV, and at 7.73 eV all of them do, a spread of 0.43 eV. The first polarisation lies at 11° from c and the last at 36° from a, 79° apart.", "Up to 14 eV, the mean ε₂, smoothed by 0.1 eV, has peaks of 4.2 at 8.1 eV, 4.0 at 9.8 eV, 1.4 at 11.3 eV and 1.4 at 13.3 eV.", "Spin–orbit coupling, which is left out, narrows the least direct gap by 0.50 eV, and may move the onsets by as much."]}, "run_times": {"this_property": ["HSE06 single point with band energies (18 atoms, 36 k-points, bands at 8 k-points): 22 s on 16 vCPUs (Intel Xeon).", "r²SCAN+rVV10 single point with independent-particle optics (18 atoms, 96 k-points, 48-point k-mesh for the optics, 121 bands, k·p interpolation between the k-points): 33 s on 16 vCPUs (Intel Xeon).", "r²SCAN+rVV10 single point with independent-particle optics (18 atoms, 96 k-points, 1 k-point for the optics, 35 empty bands): 12 s on 16 vCPUs (Intel Xeon).", "Together these used 18 vCPU-minutes."]}}